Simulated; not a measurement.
{"formula": "CaFeSi4O10", "space_group": "P4/ncc", "property": "effective masses", "method": {"name": "r²SCAN+U without spin–orbit coupling or phonons, as the bare bands' conductivity masses, averaged over each edge's carriers at 300 K", "program": "The DFT code and BoltzTraP2 26.3.1"}, "notes": ["A carrier's mass is the harmonic mean over directions.", "The distance to the next band is the least at one k-point, among the states within 0.1 eV of the edge.", "A density-of-states mass is that of one band with both spins which would hold as many carriers.", "The moments are held in their order, which a real crystal may have lost at 300 K. Another order, even of nearly the same energy, can halve or double a heavy mass.", "Values are capped at 50 mₑ. A heavier mass is only rough, and the interpolation's noise can make it far too light.", "These masses can depend strongly on the U, and with the same U two codes differed by a quarter in one of our tests. Real carriers in such a crystal may hop as small polarons, which are left out.", "The remaining notes are on the crystal's structure and ground state.", "In our tests on oxides, the gap in r²SCAN with a U missed measured ones by 0.5 eV on average, and was about as often too wide as too narrow.", "r²SCAN+U can choose the wrong magnetic order, or give one to a crystal that really has none."], "caution": "Some of these results are doubtful; see the notes after them.", "structure": {"origin_choice": 2, "cell": {"a": 7.393, "c": 15.164}, "sites": [["Ca", "4b", 0.75, 0.25, 0], ["Fe", "4c", 0.25, 0.25, 0.0787], ["Si", "16g", 0.002, 0.0787, 0.3524], ["O", "8f", 0.5437, 0.4563, 0.25], ["O", "16g", -0.0002, 0.6454, 0.4185], ["O", "16g", 0.0005, 0.2038, 0.8726]], "relaxed_in": "r²SCAN+U (U = 2.5 eV on Fe)", "starting_structure": "a calculated one from the Materials Project"}, "values": {"electron_mass_mₑ": 1.6, "electron_masses_by_direction_mₑ": {"in the ab plane": 1.5, "along c": 1.8}, "electron_density_of_states_mass_mₑ": 0.69, "effective_density_of_conduction_states_at_300_K_per_cm3": 1.4e+19, "conduction_bottom_at": "Γ", "distance_to_the_next_conduction_band_of_its_spin_eV": 0.37, "distance_to_the_conduction_bottom_of_the_other_spin_eV": 0.15, "hole_mass_mₑ": "over 50", "hole_masses_by_direction_mₑ": {"in the ab plane": "over 50", "along c": "over 50"}, "hole_density_of_states_mass_mₑ": 15, "effective_density_of_valence_states_at_300_K_per_cm3": 1.5e+21, "valence_top_at": "Γ", "distance_to_the_next_valence_band_of_its_spin_eV": 0.0, "distance_to_the_valence_top_of_the_other_spin_eV": 0.31}, "ground_state": {"method": "r²SCAN+U", "program": "dft", "energy_above_hull_meV_per_atom": 15, "magnetic_order": "ferromagnetic", "kind_of_order_is_decided_in_this_method": false}, "notes_on_the_results": {"notes": ["Holes, whose edge lies at Γ: 74 mₑ in the ab plane and 150 along c, with a harmonic mean of 89. Their density-of-states mass, that of one band with both spins which would hold as many carriers as all their valleys do, is 15.4 mₑ. At the edge's own wavevector, the next band of its spin lies 0.01 eV lower. Among the states within 0.1 eV of the edge, that vertical distance falls to zero. The other spin's edge lies about 0.31 eV lower.", "The interpolation failed our checks on a uniform k-mesh of 64 points, so these masses are from one of 192, with any finer points near the band edges.", "The remaining notes are on the crystal's structure and ground state.", "The magnetic order is undecided, since the lowest states are too close to rank with confidence.", "The gap depends on the order: in r²SCAN+U and on the same k-points, another state, with opposed spins and no net moment, has a gap that is 0.15 eV wider."], "on_the_method": {"known_error": "We have no test on magnets or on bands as narrow as its holes', whose masses depend strongly on the functional and the U, and whose real carriers often hop as small polarons."}}, "run_times": {"this_property": ["r²SCAN+U single point with band energies, 16 runs (64 atoms, 75 k-points, spin-polarised): from 60 s (bands at 15 k-points) to 5.0 min (bands at 160 k-points) on 16 vCPUs (AMD EPYC), summing to 48 min.", "BoltzTraP2, band interpolation and Boltzmann transport, 2 runs (64 atoms, 16 bands): 6 s (121 irreducible k-points) and 16 s (331 irreducible k-points) on 4 vCPUs (AMD EPYC).", "Together these used 13 vCPU-hours."]}}